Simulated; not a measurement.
{"formula": "Ca4Co3C5", "space_group": "P-1", "property": "Bader charges", "method": {"name": "r²SCAN, with Bader's analysis of the density", "program": "our DFT code", "known_error": "In our tests on over 100 crystals, our DFT code's and VASP's mean charges of an element differed by 0.01 e in the median, and by about 0.3 e at most, in perchlorates, where our DFT code's match a calculation with all the electrons."}, "notes": ["Sites are numbered by element in the order of the structure's list, and are given only where an element's atoms differ by 0.05 e or more.", "A Bader charge is not an oxidation state: in a salt it's usually smaller, and in an alloy it also counts how the atoms share the space.", "Our own script averages the atoms' charges, and gives any maximum of the density on a bond between two like atoms of a non-metal or metalloid to those atoms.", "The remaining notes are on the crystal's structure and ground state.", "r²SCAN puts the magnetic metals Cr, Fe and Co too low in energy beside many of their compounds, so one that has been made can seem unstable, most of all where that element is among its competing phases.", "In an intermetallic compound, boride, carbide or silicide of a transition metal, the gap in r²SCAN can be too wide as well as too narrow.", "r²SCAN can choose the wrong magnetic order, or give one to a crystal that really has none."], "caution": "The crystal's structure or ground state is in some doubt; see the notes after the results.", "structure": {"cell": {"a": 3.724, "b": 5.867, "c": 9.431, "alpha": 97.84, "beta": 99.41, "gamma": 108.14}, "sites": [["Ca", "2i", 0.3122, 0.1978, 0.4026], ["Ca", "2i", 0.442, 0.6788, 0.165], ["Co", "1a", 0, 0, 0], ["Co", "2i", 0.2533, 0.7559, 0.8389], ["C", "1d", 0.5, 0, 0], ["C", "2i", 0.0664, 0.7339, 0.3878], ["C", "2i", 0.0773, 0.4856, 0.6916]], "relaxed_in": "r²SCAN", "starting_structure": "a calculated one, made by putting other elements into a structure from the Materials Project or the Crystallography Open Database and relaxing it with the learned potential PET-OMat"}, "values": {"mean_charges_e": {"Ca": 1.43, "Co": -0.13, "C": -1.07}, "charges_of_unlike_sites_e": {"Co1": 0.02, "Co2": -0.21, "C1": -1.45, "C2": -0.91, "C3": -1.03}, "mean_basin_volumes_Å3": {"Ca": 13.8, "Co": 19.3, "C": 15.2}}, "ground_state": {"method": "r²SCAN", "program": "our DFT code", "energy_above_hull_meV_per_atom": 60, "magnetic_order": "antiferromagnetic"}, "notes_on_the_results": {"notes": ["The remaining notes are on the crystal's structure and ground state.", "The crystal's relaxation began in space group C2/m with 12 atoms in the primitive cell, and didn't keep that symmetry.", "Against the structure on which the magnetic orders were first compared, the lowest one's relaxation strains the crystal by up to 2.3% and shifts atoms by up to 0.17 Å."]}, "run_times": {"this_property": ["Our DFT code, r²SCAN single point with Bader charges (24 atoms, 120 k-points, spin-polarised): 57 s on 16 vCPUs (AMD EPYC)."]}}